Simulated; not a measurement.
{"fragment": "Co(tmeda)Cl", "formula": "CoC6H16N2Cl", "covered_by": "Si*, 26 in the cell, or 16.6 a nm²", "abbreviations": {"tmeda": "tetramethylethylenediamine, C6H16N2"}, "face": "CoSi(100)", "about": "Part of a network of reactions for the thermal atomic layer deposition of CoSi on itself. The slab was cut from the crystal at rev-vdW-DF2's lattice (a = 4.419 Å), and is 7.5 Å thick, with its lowest 50% of atoms held and Co and Si outermost. In rev-vdW-DF2 it had the lowest surface energy, by only 1 to 3%, of 29 endings of 6 low-index faces that aren't polar, each in its smallest cell, at chemical potentials midway between those of the film's equilibria with its two neighbouring solids. In rev-vdW-DF2's tests of this slab with Cl, CO and an adatom, a finer k-mesh than the energies' moved an energy of adsorption by up to 0.008 eV (0.5%), a wider cell (where the site was the same) by 0.005 eV (0.3%), and more held layers by 0.01 eV (0.7%), where the percentages are of those energies' mean size. The clean slab has no moment in rev-vdW-DF2, but r²SCAN+rVV10 has a magnetic state that is 20 meV an atom lower, which isn't used.", "method": "Plane-wave PAW DFT in our DFT code. rev-vdW-DF2 made the structures and vibrations, from starts that learned potentials proposed, and r²SCAN+rVV10, optB88-vdW and RPBE are single points on those structures. optB88-vdW is close kin to rev-vdW-DF2, so their agreement shows little. RPBE has no dispersion, so it binds large fragments too weakly, to the slab and to each other. A star marks what is adsorbed. Energies are electronic, with no zero-point energy unless they say so. PET-MAD ran with D3 dispersion. The slab is Co64Si64, with its lowest 64 atoms held, in a cell of 1.56 nm² by 27.5 Å, with a dipole correction. Its k-mesh is 2×2 shifted for structures and 2×2 shifted for energies, which are extrapolated from a Gaussian smearing of 0.2 eV. Each energy had a search for lower electronic states. rev-vdW-DF2's also tested for a magnet, and the other methods have spin only where it found one. In a bond or a structure the slab's atoms are marked (s) and the layer's (l), and z is from the slab's highest atom under the layer alone. Atoms count as bonded within 1.22 times the sum of their covalent radii plus 0.1 Å, and hollows of different stacking aren't told apart. Wavenumbers are with the slab held still, so by the reduced mass the stretch of a bond to one of its atoms is too low, by up to about half where that atom is much the lighter. The layer is held still too, so the stretch of a heavy atom's bond to one of its light atoms can be several times too low. The layer serves as the surface. Its atoms stay near their places in the lowest arrangement found in which all touch the slab, and none of the slab's moves by over about 1.8 Å. Each energy is taken against that layer alone. Whatever the equation names is added to the whole layer. Whether such a layer would form, or last at a process's temperature, isn't tested here.", "the_layer_alone_in_rev-vdW-DF2": {"copies_by_their_bonds": {"Si to 1 Co and 1 Si": 10, "Si to 1 Co": 5, "Si to 2 Co and 2 Si": 4, "Si to 2 Co and 3 Si": 4, "Si to 1 Si": 2, "Si to 2 Co and 1 Si": 1}, "contacts_of_bonding_length_between_copies": {"Si–Si": 47}}, "known_errors": ["Against 9 binding energies of H, O and small molecules on Ru, Rh and Ir, derived from measurements, the mean absolute error was 0.33 eV (29% of the mean size) in rev-vdW-DF2, 0.49 (43%) in r²SCAN+rVV10, 0.33 (29%) in optB88-vdW and 0.29 (25%) in RPBE. In rev-vdW-DF2, all of them were too strong. RPBE's error is mostly that of NH₃ and two alkanes, which it binds too weakly or not at all. In rev-vdW-DF2, 7 differences between them of over 0.2 eV (0.61 on average) were 25% off, and 100% had the right sign. So rev-vdW-DF2 missed our pass mark (0.2 eV and 25%, with differences under 50% off and 85% right in sign). Trends between faces are barely tested. No measured case had a halogen, a precursor or a large ligand, or was on Mo or a compound.", "In all 26 whole reactions that were checked against tabulated enthalpies (of metal halides, carbonyls and RuO₄), all four methods put the way from the gaseous precursor to the film too far uphill, by a mean 1.6 to 1.9 eV a molecule (47% to 57% of the mean size). Their spread doesn't show this error, and how it's shared among the steps is unknown.", "That check is of clean faces. Among spectators only two values were checked, water's binding among O on Ru and CO's barrier to burning among O on Rh (with 0.44 of a layer, against the measured 0.5), and the mean absolute error was 0.18 eV (20% of the mean size) in rev-vdW-DF2, 0.33 (37%) in r²SCAN+rVV10, 0.18 (21%) in optB88-vdW and 0.27 (30%) in RPBE. These are too few for a pass.", "A lower arrangement may exist. A fragment that is no step's reactant has seldom had such a start.", "Of 161 random states and tops on covered faces, a search twice as long from another seed found one lower by over 0.1 eV for 29 (18%), by 1.12 eV at most, and only a higher one for 25. It found one for 1 of the 2 that had none.", "In 14 random cases with no spin in the narrower cells, VASP's r²SCAN+rVV10 gave the saddles' heights over their two ends within 0.008 eV of this program's on average (1.0% of their mean size), and 0.04 eV at worst."], "search": "The learned potential PET-MAD relaxed 112 starts, and then 96 changes to the lowest. Another learned potential relaxed the lowest again, with more starts. DFT relaxed 4 of the proposed structures.", "reaction": "Co(solid) + 6 CH4(g) + 2 NH3(g) + HCl(g) → Co(tmeda)Cl* + 7.5 H2(g)", "its_energy_eV": {"covered": {"rev-vdW-DF2": 2.82, "r²SCAN+rVV10": 3.47, "optB88-vdW": 2.63, "RPBE": 6.11, "range": "3.48 eV, 93% of their mean size (0.84 eV without RPBE)", "signs": "agree"}, "clean": {"rev-vdW-DF2": 2.83, "r²SCAN+rVV10": 3.35, "optB88-vdW": 2.63, "RPBE": 6.4}}, "rise_from_the_clean_face_eV": {"rev-vdW-DF2": -0.01, "r²SCAN+rVV10": 0.12, "optB88-vdW": 0.0, "RPBE": -0.29, "range": "0.41 eV, 390% of their mean size (0.13 eV without RPBE)", "signs": "differ, but only by RPBE's"}, "in_rev-vdW-DF2": {"bonded": "Co to 3 Si; Cl to 1 Si", "bonded_on_the_clean_face": "Co to 2 Co and 2 Si; N to 1 Co; Cl to 1 Co", "bonds_to_the_slab_Å": {"Co1–Si(l)": [2.2, 2.22, 2.27], "Cl26–Si(l)": [2.33]}, "own_bonds_Å": {"Co1–N6": 2.21, "C2–N6": 1.48, "N6–C7": 1.48, "N6–C11": 1.48, "C11–C14": 1.51, "Co1–N17": 2.18, "C14–N17": 1.48, "N17–C18": 1.48, "N17–C22": 1.48, "Co1–Cl26": 2.58}, "bader_charge_e": -0.55, "bader_charges_e": {"Co1": -0.02, "C2": 0.29, "N6": -0.93, "C7": 0.3, "C11": 0.31, "C14": 0.31, "N17": -0.93, "C18": 0.28, "C22": 0.29, "Cl26": -0.67}, "work_function_eV": {"the_layer_alone": 4.47, "with_it": 3.35}, "wavenumbers_cm-1": "50 61 71 78 95 114 132 157 169 191 207 215 231 240 255 267 283 293 310 316 377 393 439 447 459 478 584 764 789 922 940 981 991 999 1025 1055 1076 1081 1103 1143 1165 1191 1218 1224 1265 1270 1333 1368 1381 1386 1407 1414 1420 1423 1425 1431 1438 1441 1444 1447 1450 1455 2882 2885 2888 2892 2894 2901 2979 2979 2987 2994 2998 3004 3022 3041 3053 3058", "structure_Å": "Co1 0.00 0.00 3.65; C2 2.85 -0.53 4.79; H3 3.09 0.42 4.29; H4 3.02 -1.35 4.08; H5 3.53 -0.67 5.65; N6 1.45 -0.52 5.23; C7 1.16 -1.85 5.83; H8 1.90 -2.06 6.63; H9 1.23 -2.62 5.06; H10 0.15 -1.87 6.25; C11 1.29 0.54 6.25; H12 1.72 0.22 7.22; H13 1.86 1.42 5.91; C14 -0.17 0.91 6.41; H15 -0.29 1.67 7.21; H16 -0.76 0.02 6.70; N17 -0.73 1.41 5.13; C18 -2.20 1.49 5.30; H19 -2.66 1.90 4.38; H20 -2.61 0.49 5.48; H21 -2.45 2.16 6.14; C22 -0.24 2.78 4.87; H23 -0.73 3.17 3.96; H24 -0.50 3.45 5.71; H25 0.84 2.79 4.70; Cl26 -1.79 -1.71 4.39; Si(l) -1.27 0.23 1.84; Si(l) 0.93 1.23 1.98; Si(l) 0.90 -1.42 2.22; Si(l) -2.50 -1.79 2.18"}, "notes": ["Co(tmeda)Cl* is bound differently on the clean face (Co to 2 Co and 2 Si; N to 1 Co; Cl to 1 Co), so the two faces' values are of unlike states."], "doubts": ["Some of these results are doubtful; see the notes after them."], "notes_on_the_results": {"doubts": ["In rev-vdW-DF2 3 of 4 starts of Co(tmeda)Cl* didn't stay as they were. The lowest of those moved an atom of the surface by 1.6 Å, 0.39 eV below the given state, which may be short-lived."]}, "run_times": ["a search for a fragment's layers with the learned potential PET-MAD (160 atoms): 7,965 s on 16 vCPUs (AMD EPYC).", "anneals by molecular dynamics, and relaxations with a learned potential, and not DFT (154 atoms): 121 s on one shared H100.", "relaxations with a learned potential, and not DFT, 2 runs (154 to 180 atoms): 2 to 49 s each on one shared H100.", "rev-vdW-DF2 relaxation of a slab in our DFT code, 9 runs (154 to 180 atoms): 181 to 1,495 s each on 16 vCPUs (AMD EPYC, Intel Xeon).", "rev-vdW-DF2 single point on a slab in our DFT code, with a search for lower electronic states, 4 runs (154 to 180 atoms): 57 to 1,450 s each on 16 vCPUs (AMD EPYC, Intel Xeon).", "a search for a fragment's poses with the learned potential PET-MAD (180 atoms): 2,223 s on 16 vCPUs (AMD EPYC).", "r²SCAN+rVV10 single point on a slab in our DFT code, with a search for lower electronic states, 2 runs (154 to 180 atoms): 372 to 608 s each on 16 vCPUs (AMD EPYC, Intel Xeon).", "optB88-vdW single point on a slab in our DFT code, with a search for lower electronic states, 2 runs (154 to 180 atoms): 58 to 198 s each on 16 vCPUs (AMD EPYC, Intel Xeon).", "RPBE single point on a slab in our DFT code, with a search for lower electronic states, 2 runs (154 to 180 atoms): 65 to 97 s each on 16 vCPUs (AMD EPYC, Intel Xeon).", "rev-vdW-DF2 force constants of an adsorbate by finite differences in our DFT code, 5 runs (180 atoms): 1,323 to 2,993 s each on 16 vCPUs (AMD EPYC, Intel Xeon)."]}